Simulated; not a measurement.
{"formula": "V2FeRu3", "space_group": "P4/mmm", "property": "relaxed structure and formation energy", "method": {"name": "r²SCAN", "program": "dft", "known_error": "On magnetic metals in our tests, it missed measured formation enthalpies by 0.08 eV per atom and volumes by 2% on average. Its competing phases and elements may have used any of our builds. Put on one zero, their energies agreed within 0.13 meV per atom in nine of ten, but about one magnetic run in fifty ended in another state."}, "notes": ["A learned potential took the relaxation's first steps, and DFT finished it. No distortion of lower symmetry was looked for, except any that an order of spins or orbitals brings, so the crystal may be unstable against one.", "The hull is built from a list of measured and predicted phases of these elements, in the same method. Most of those were relaxed by a learned potential and then loosely by DFT, which in a few left the potential's cell as it was.", "In our tests the cohesive energies of 22 transition metals missed by 0.4 eV per atom on average, and a compound carries its elements' errors in proportion.", "The states at the Fermi level are averaged over about 0.1 eV.", "A label such as Ru1 counts that element's sites, in the structure's order.", "The formation energy is relative to bcc V, ferromagnetic bcc Fe and hcp Ru.", "Our list of phases has no other structure of this formula, so none was compared.", "r²SCAN puts the magnetic metals Cr, Fe and Co too low in energy beside many of their compounds, so one that has been made can seem unstable, most of all where that element is among its competing phases. In our tests, the formation energies of CoSb, Co₂P, Zr₂Co, HfCo₂, FeGe, FeSi and Cr₃Si lay about 0.1 to 0.2 eV per atom above measured ones, but those of Pt's alloys with Cr or Fe (CrPt₃, FePt, FePt₃ and Fe₃Pt) lay about as far below.", "r²SCAN can give a metal moments that are too large, or that the real one lacks, and can choose the wrong order."], "values": {"formation_energy_eV_per_atom": -0.252, "energy_above_hull_meV_per_atom": 3, "cohesive_energy_eV_per_atom": 5.74, "band_gap_eV": 0.0, "states_at_fermi_level_per_eV_per_atom": 0.77, "unenhanced_sommerfeld_coefficient_mJ_per_K2_per_mol_of_atoms": 1.82, "density_g_per_cm3": 9.57, "volume_Å3_per_atom": 13.33, "magnetic_order": "ferrimagnetic", "kind_of_order_is_decided_in_this_method": true, "net_moment_μB_per_formula_unit": 3.62, "dimensions_of_bonding": 3, "is_polar": false, "nearest_neighbours_Å": {"V–Ru": 2.53, "Fe–Ru": 2.61}, "neighbours": {"V": "8 Ru (4 at 2.53 and 4 at 2.62 Å), 1 Fe at 2.90 Å and 5 V (4 at 3.00 and 1 at 3.09 Å)", "Fe": "8 Ru at 2.61 Å, 2 V at 2.90 Å and 4 Fe at 3.00 Å", "Ru1": "8 V at 2.62 Å and 6 Ru (2 at 2.93 and 4 at 3.00 Å)", "Ru2": "4 V at 2.53 Å, 4 Fe at 2.61 Å and 6 Ru (1 at 2.93, 4 at 3.00 and 1 at 3.04 Å)"}, "lowest_mixture_of_other_formulas": [{"formula": "VFeRu2", "space_group": "Fm-3m", "share_of_atoms": 0.667, "formation_energy_eV_per_atom": -0.219, "structure_is_from": "the Materials Project"}, {"formula": "V5Ru3", "space_group": "Cmmm", "share_of_atoms": 0.167, "formation_energy_eV_per_atom": -0.367, "structure_is_from": "Alexandria"}, {"formula": "V3Ru5", "space_group": "Pbam", "share_of_atoms": 0.167, "formation_energy_eV_per_atom": -0.29, "structure_is_by_analogy": true}], "energy_above_that_mixture_meV_per_atom": 3}, "structure": {"cell": {"a": 2.999, "c": 8.896}, "sites": [["V", "2g", 0, 0, 0.3263], ["Fe", "1a", 0, 0, 0], ["Ru", "1d", 0.5, 0.5, 0.5], ["Ru", "2h", 0.5, 0.5, 0.171]], "relaxed_in": "r²SCAN", "before_relaxation": {"source": "a calculated one from the Alexandria database", "space_group": "P4/mmm", "cell": {"a": 3.018, "c": 8.93}, "sites": [["V", "2g", 0, 0, 0.3261], ["Fe", "1a", 0, 0, 0], ["Ru", "1d", 0.5, 0.5, 0.5], ["Ru", "2h", 0.5, 0.5, 0.1706]]}}, "run_times": {"relaxation_and_ground_state": ["The learned potential PET-OMat, first guess at the structure, which DFT may not use (6 atoms): 11 s on 4 vCPUs (AMD EPYC).", "r²SCAN single point (6 atoms, 128 k-points, spin-polarised): 84 s on 4 vCPUs (AMD EPYC).", "r²SCAN relaxation (6 atoms, 432 k-points, spin-polarised, 5 steps): 30 s on 4 vCPUs (AMD EPYC).", "r²SCAN relaxation, 3 runs (spin-polarised): from 22 s (12 atoms, 324 k-points, 5 steps) to 40 s (24 atoms, 162 k-points, 4 steps) on 16 vCPUs (AMD EPYC), summing to 94 s.", "r²SCAN single point, 11 runs: from 7 s (6 atoms, 588 k-points, light settings) to 22 s (6 atoms, 1,152 k-points, spin-polarised) on 4 vCPUs (AMD EPYC), summing to 2.5 min.", "r²SCAN single point, 6 runs (spin-polarised): from 11 s (12 atoms, 300 k-points, light settings) to 45 s (24 atoms, 288 k-points) on 16 vCPUs (AMD EPYC), summing to 2.1 min.", "r²SCAN single point with band energies (6 atoms, 1,152 k-points, bands at 247 k-points, spin-polarised): 14 s on 16 vCPUs (AMD EPYC).", "Together these used 81 vCPU-minutes."]}}